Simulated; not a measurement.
{"formula": "RbCdP", "space_group": "P6_3/mmc", "property": "electric field gradients and quadrupole couplings", "method": {"name": "r²SCAN+rVV10", "program": "dft", "known_error": "In our tests on 74 crystals, 83 quadrupole couplings of various elements lay typically 10% from the measured ones, and within 25% four times in five, though small ones can be far off."}, "notes": ["The gradients are for atoms at rest. Vzz is the tensor's principal value of largest size. A coupling is the size of eQVzz/h, for the isotope's tabulated quadrupole moment Q (Stone, IAEA, INDC(NDS)-0833, 2021)."], "caution": "The crystal's structure or ground state is in some doubt; see the notes after the results.", "structure": {"cell": {"a": 4.4, "c": 10.516}, "sites": [["Rb", "2a", 0, 0, 0], ["Cd", "2c", "1/3", "2/3", 0.25], ["P", "2d", "1/3", "2/3", 0.75]], "relaxed_in": "r²SCAN+rVV10", "starting_structure": "a calculated one, made by putting other elements into a structure from the Materials Project or the Crystallography Open Database and relaxing it with the learned potential PET-OMat"}, "values": {"sites": {"Rb": {"Vzz_1e21_V_per_m2": -3.7, "asymmetry": 0.0, "Vzz_axis": "along c", "isotope": "87Rb", "quadrupole_coupling_size_MHz": 11.9, "highest_NQR_line_MHz": 5.97}, "Cd": {"Vzz_1e21_V_per_m2": 26.3, "asymmetry": 0.0}, "P": {"Vzz_1e21_V_per_m2": -3.93, "asymmetry": 0.0}}}, "ground_state": {"method": "r²SCAN+rVV10", "program": "dft", "energy_above_hull_meV_per_atom": 13, "magnetic_order": "none"}, "notes_on_the_results": {"notes": ["The remaining notes are on the crystal's structure and ground state.", "The crystal lies 13 meV per atom above another structure of this formula, one from Alexandria in space group P4/nmm.", "At its size, the gap in r²SCAN+rVV10 is typically 20 to 40% too narrow, by our tests, and can be under half the real one."]}, "run_times": {"this_property": ["r²SCAN+rVV10 single point with electric field gradients (6 atoms, 324 k-points): 8 s on 4 vCPUs (Intel Xeon)."]}}